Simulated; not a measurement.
{"material": "YNi on Si(110)", "family": "metallic compounds on silicon and germanium", "design": {"semiconductor": "Si", "face": "(110)", "contact": "YNi"}, "name": "YNi on Si(110)", "semiconductor": "Si", "semiconductor_face": "(110)", "contact": "YNi", "contact_structure": "relaxed from COD 2106095", "contact_space_group": "Pnma", "spin": "none, so any magnetic order is left out", "terminating_element": null, "segregated_element": null, "method": "Periodic cells of alternating semiconductor and contact, each with two interfaces and its own orientation of the contact, which takes the strain. The learned potential PET-MAD chose each cell's endings and arrangement. Our DFT code then relaxed all but the semiconductor's middle in r²SCAN (PAW, 480 eV). A barrier joins r²SCAN's Fermi level to the bulk's HSE06 band edges through the electrostatic potential in that middle, with spin–orbit coupling in the valence edge. It and the interface energy are means of the cell's two interfaces. The interface energy is against the bulk semiconductor and the strained contact, whose strain energy is the learned potential's, at the chemical potentials given, which are in the middle of any range that is left free, and against the pure element for any added atoms. That with no reservoir has each cell at the potentials that favour it least, of those that the two crystals allow. A relaxation has settled once its forces are under 0.12 eV/Å and the next step promises under 0.03 eV, or once they are under 0.35 eV/Å and two steps have gained under 0.03 eV.", "check_against_measurements": {"summary": "This method failed its comparison with measurements on such contacts. Against published barriers of 12 compound contacts on Si and Ge, half of them sputtered nitrides and most with one reading, it was 0.30 eV off (root mean square). The difference between two contacts was 0.36 eV off, which is worse than the 0.26 eV of predicting none, and had the right sign in only 7 of 18 pairs that differ by 0.2 eV or more. Three of the nitrides, including the worst miss, had an amorphous layer at the interface, which the calculation lacks, but it fails without them too. SiGe and interface energies are unchecked. So these values are this method's, and aren't known to be a real contact's.", "properties": {}}, "notes": ["every interface is clean and at 0 K; the search lets the outer 3 to 4 Å of each crystal mix, which for a reactive metal can take up most or all of the contact, as that may be only 11 Å thick", "the search is short and can miss the lowest arrangement, and the barriers have no image lowering or band bending", "the k-mesh is shifted to leave out the zone's centre, so states at a band's very edge aren't sampled; a negative barrier means that the Fermi level lies in the band, and its size is rough", "VASP supplied the band edges' small steps from the k-mesh to the true extrema, and the spin–orbit shift"], "caution": "Some of these results are doubtful; see the notes after them.", "electron_barrier_eV": 0.53, "hole_barrier_eV": 0.59, "hse06_band_gap_eV": 1.12, "interface_energy_J_per_m2": -1.57, "interface_energy_with_no_reservoir_J_per_m2": -1.49, "values_are": "means over the cells", "cells_without_a_result": 0, "barrier_standard_error_eV": 0.14, "barrier_standard_error_is": "from the 0.14 eV by which such a contact's cells usually scatter", "chemical_potentials_against_the_elements_eV": {"Si": 0.0, "Y": -0.39, "Ni": -0.39}, "cells": [{"contact_face": "(010)", "contact_strains_percent": [7.0, -0.9], "area_angstrom2": 41.8, "formula": "Ni15Si52Y14", "electron_barrier_eV": 0.53, "hole_barrier_eV": 0.59, "interface_energy_J_per_m2": -1.57, "depth_of_the_deepest_atom_whose_bonding_differs_from_the_bulks_angstrom": 5.7, "k_mesh": [6, 4, 1], "largest_force_eV_per_angstrom": 0.046, "relaxation_settled": true, "thickest_mixed_layer_angstrom": 3.0, "contact_atoms": 29, "contact_atoms_over_3.6_angstrom_from_the_semiconductors": 8, "structure_from_the_learned_potential": {"lattice_angstrom": [[0.0, 5.44, 0.0], [-7.693, 0.0, 0.0], [-0.276, 2.823, 37.299]], "species": ["Ni", "Ni", "Y", "Y", "Si", "Si", "Si", "Y", "Si", "Y", "Ni", "Ni", "Si", "Si", "Si", "Si", "Si", "Si", "Si", "Si", "Si", "Si", "Si", "Si", "Si", "Si", "Si", "Si", "Si", "Si", "Si", "Si", "Si", "Si", "Si", "Si", "Si", "Si", "Si", "Si", "Si", "Si", "Si", "Si", "Si", "Si", "Si", "Si", "Si", "Si", "Si", "Si", "Si", "Si", "Si", "Si", "Si", "Ni", "Ni", "Y", "Y", "Ni", "Si", "Si", "Si", "Y", "Ni", "Ni", "Y", "Ni", "Ni", "Y", "Y", "Ni", "Y", "Ni", "Y", "Ni", "Ni", "Y", "Y"], "cartesian_positions_angstrom": [[0.05, 3.362, -13.063], [-3.767, 1.948, -13.06], [-4.79, -0.758, -12.747], [-1.087, 0.582, -12.749], [1.761, 2.001, -12.292], [-2.128, 3.285, -12.153], [1.084, 0.328, -10.77], [0.061, 3.133, -10.186], [-2.655, -0.64, -10.303], [-3.859, 1.985, -10.051], [-4.863, -0.683, -9.543], [-0.828, 0.511, -9.301], [-0.259, 4.352, -7.653], [-3.625, 4.063, -7.796], [-1.775, 2.408, -7.859], [-6.333, 0.838, -8.504], [-5.833, 3.094, -7.799], [-5.758, 1.41, -5.892], [-1.919, 1.377, -5.754], [-3.815, -0.016, -5.823], [-0.007, 0.06, -5.667], [-3.846, 4.08, -3.846], [0.0, 4.08, -3.846], [-1.923, 2.72, -3.846], [-5.77, 2.72, -3.846], [-1.923, 1.36, -1.923], [-5.77, 1.36, -1.923], [0.0, 0.0, -1.923], [-3.846, 0.0, -1.923], [0.0, 4.08, 0.0], [-3.846, 4.08, 0.0], [-5.77, 2.72, 0.0], [-1.923, 2.72, 0.0], [-5.77, 1.36, 1.923], [-1.923, 1.36, 1.923], [-3.846, 0.0, 1.923], [0.0, 0.0, 1.923], [-3.846, 4.08, 3.846], [0.0, 4.08, 3.846], [-1.923, 2.72, 3.846], [-5.77, 2.72, 3.846], [-1.924, 1.351, 5.755], [-5.777, 1.349, 5.755], [-0.007, -0.012, 5.799], [-3.849, -0.006, 5.781], [-5.784, 2.718, 7.658], [-1.925, 2.713, 7.664], [-3.851, 4.067, 7.712], [-7.702, 4.076, 7.752], [-5.794, 1.34, 9.549], [-1.914, 1.35, 9.572], [-3.856, 0.002, 9.644], [-7.7, -0.04, 9.74], [-5.793, 2.632, 11.455], [-1.928, 2.648, 11.487], [-3.867, 4.125, 11.632], [-7.698, 4.174, 11.853], [-2.039, 4.217, 13.095], [-5.677, 4.087, 13.141], [-3.878, 1.266, 13.23], [-7.691, 1.479, 13.354], [-0.056, 4.313, 14.414], [-3.815, 3.89, 14.41], [-1.974, 0.156, 15.107], [-5.867, 5.26, 15.155], [-1.62, 2.981, 16.216], [-0.07, 0.624, 16.262], [-3.92, 5.086, 16.292], [-5.404, 2.412, 16.31], [-3.557, 3.462, 18.333], [-7.417, 2.008, 18.298], [-6.269, 4.884, 18.296], [-2.363, 0.575, 18.331], [-4.065, 4.736, 20.287], [-1.354, 3.376, 20.291], [-0.205, 0.76, 20.282], [-5.157, 2.077, 20.259], [-3.553, 3.515, 22.245], [-7.408, 1.98, 22.23], [-6.281, 4.738, 22.178], [-2.403, 0.727, 22.254]]}, "structure_relaxed_in_r2scan": {"lattice_angstrom": [[0.0, 5.44, 0.0], [-7.693, 0.0, 0.0], [-0.314, 2.803, 37.264]], "species": ["Ni", "Ni", "Y", "Y", "Si", "Si", "Si", "Y", "Si", "Y", "Ni", "Ni", "Si", "Si", "Si", "Si", "Si", "Si", "Si", "Si", "Si", "Si", "Si", "Si", "Si", "Si", "Si", "Si", "Si", "Si", "Si", "Si", "Si", "Si", "Si", "Si", "Si", "Si", "Si", "Si", "Si", "Si", "Si", "Si", "Si", "Si", "Si", "Si", "Si", "Si", "Si", "Si", "Si", "Si", "Si", "Si", "Si", "Ni", "Ni", "Y", "Y", "Ni", "Si", "Si", "Si", "Y", "Ni", "Ni", "Y", "Ni", "Ni", "Y", "Y", "Ni", "Y", "Ni", "Y", "Ni", "Ni", "Y", "Y"], "cartesian_positions_angstrom": [[0.039, 3.334, -13.078], [-3.763, 2.01, -13.068], [-4.792, -0.725, -12.754], [-1.086, 0.602, -12.799], [1.784, 2.041, -12.271], [-2.13, 3.302, -12.157], [1.094, 0.364, -10.773], [0.044, 3.155, -10.21], [-2.639, -0.601, -10.346], [-3.851, 2.028, -10.061], [-4.827, -0.616, -9.525], [-0.804, 0.526, -9.307], [-0.291, 4.358, -7.668], [-3.643, 4.034, -7.782], [-1.768, 2.4, -7.868], [-6.314, 0.855, -8.502], [-5.855, 3.102, -7.781], [-5.762, 1.395, -5.886], [-1.917, 1.378, -5.76], [-3.809, -0.025, -5.819], [-0.012, 0.043, -5.67], [-3.846, 4.08, -3.846], [0.0, 4.08, -3.846], [-1.923, 2.72, -3.846], [-5.77, 2.72, -3.846], [-1.923, 1.36, -1.923], [-5.77, 1.36, -1.923], [0.0, 0.0, -1.923], [-3.846, 0.0, -1.923], [0.0, 4.08, 0.0], [-3.846, 4.08, 0.0], [-5.77, 2.72, 0.0], [-1.923, 2.72, 0.0], [-5.77, 1.36, 1.923], [-1.923, 1.36, 1.923], [-3.846, 0.0, 1.923], [0.0, 0.0, 1.923], [-3.846, 4.08, 3.846], [0.0, 4.08, 3.846], [-1.923, 2.72, 3.846], [-5.77, 2.72, 3.846], [-1.924, 1.354, 5.757], [-5.777, 1.352, 5.755], [-0.005, -0.011, 5.795], [-3.849, -0.005, 5.782], [-5.785, 2.721, 7.658], [-1.922, 2.712, 7.669], [-3.85, 4.071, 7.715], [-7.702, 4.082, 7.748], [-5.799, 1.34, 9.549], [-1.914, 1.35, 9.577], [-3.856, 0.002, 9.654], [-7.702, -0.058, 9.752], [-5.795, 2.629, 11.472], [-1.918, 2.649, 11.506], [-3.866, 4.116, 11.634], [-7.698, 4.172, 11.868], [-2.065, 4.248, 13.111], [-5.662, 4.097, 13.152], [-3.875, 1.262, 13.242], [-7.686, 1.469, 13.385], [-0.064, 4.328, 14.415], [-3.809, 3.885, 14.461], [-1.986, 0.151, 15.138], [-5.861, 5.225, 15.171], [-1.579, 2.993, 16.262], [-0.063, 0.638, 16.277], [-3.925, 5.128, 16.317], [-5.355, 2.368, 16.366], [-3.545, 3.492, 18.349], [-7.415, 2.008, 18.306], [-6.284, 4.872, 18.294], [-2.375, 0.591, 18.352], [-4.078, 4.742, 20.284], [-1.344, 3.382, 20.301], [-0.206, 0.754, 20.272], [-5.148, 2.072, 20.257], [-3.528, 3.504, 22.21], [-7.4, 1.979, 22.201], [-6.288, 4.749, 22.156], [-2.425, 0.725, 22.216]]}}], "notes_on_the_results": {"notes": ["in its cell the two crystals have mixed, so the interface isn't abrupt: the barrier there is that of the mixed layer found, and not of the contact's own crystal and face, and the interface energy includes the heat of that reaction, as far as this thin cell and short search let it go", "the search could add or remove atoms at the chemical potentials given, as if from a reservoir, and the interface energy includes what that gained; had the two crystals been their only source, with pure elements left over, the same cells would give −1.49 J/m², or less if those elements reacted in turn"]}, "run_times": ["structure search with the learned potential PET-MAD, 4 runs (81 to 132 atoms): 443 to 747 s each on 16 vCPUs (AMD EPYC, Intel Xeon).", "r²SCAN relaxation in our DFT code (81 atoms): 74 s on 16 vCPUs (AMD EPYC).", "r²SCAN single point in our DFT code (81 atoms): 405 s on 16 vCPUs (Intel Xeon)."]}